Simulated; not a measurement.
{"formula": "KBi2CuS4", "space_group": "Cmc2_1", "property": "point defect", "of": {"defect": "K on Cu's site"}, "method": {"name": "HSE06 supercell at one k-point, with the atoms held where r²SCAN left them after a search in PBEsol, and corrected for its size", "program": "VASP 6.6.1, with our DFT code for the band gap and the permittivities, and pydefect 0.10.1 for the correction", "known_error": "This sort of defect wasn't checked systematically, but donors' levels deeper than 0.1 eV were 0.3 eV from measured ones on average, and anion vacancies' 0.5 eV; it binds localised holes less deeply than our study in r²SCAN, by up to 2 eV in the widest gaps."}, "notes": ["Charges from +2 to −2 were calculated, in a supercell of 80 atoms whose images lie 12.2 Å apart. There, at one mean-value k-point, away from Γ, VASP relaxed 18 defect structures with PBEsol, and then, with r²SCAN, the best at each charge that the defect held. A relaxation stops, often at its first step in the second functional, once it is predicted to gain under 4 meV more in the first or 8 meV in the second, and that gain is counted. One that runs out of steps may have up to 50 meV left. The size correction (after Kumagai and Oba) uses a static permittivity of 30 to over 200 by axis.", "An electron that might trap itself beside it wasn't sought. This K has its usual valence at a charge of 0, so at −2 the last electrons may be trapped on the host's atoms beside it. Only the nearest neighbours are listed, so longer bonds may be left out.", "The remaining notes are on the crystal's structure and ground state.", "The ground state's two gaps alone don't show whether spin–orbit coupling has inverted the bands.", "r²SCAN puts Cu's and Ag's filled d levels too high, so such a compound's gap is typically 0.6 to 1.1 eV too narrow, and can close.", "With spin–orbit coupling a gap in r²SCAN is usually too narrow, unless the bands are inverted, so it needn't be nearer the real one than the gap without."], "caution": "Some of these results are doubtful; see the notes after them.", "structure": {"cell": {"a": 4.022, "b": 13.821, "c": 14.33}, "sites": [["K", "4a", 0, 0.1112, 0], ["Bi", "4a", 0, 0.3493, 0.2098], ["Bi", "4a", 0, 0.3817, 0.827], ["Cu", "4a", 0, 0.1486, 0.5262], ["S", "4a", 0, 0.0158, 0.78], ["S", "4a", 0, 0.2546, 0.373], ["S", "4a", 0, 0.2671, 0.6431], ["S", "4a", 0, 0.4289, 0.0065]], "relaxed_in": "r²SCAN", "starting_structure": "a measured one from the Crystallography Open Database"}, "values": {"host_band_gap_eV": 1.5, "stable_charges": null, "transition_levels": [{"charges": "+1/0", "above_valence_band_eV": null, "below_conduction_band_eV": null}, {"charges": "0/-2", "above_valence_band_eV": 1.5, "below_conduction_band_eV": 0.0}]}, "ground_state": {"method": "r²SCAN", "program": "our DFT code", "energy_above_hull_meV_per_atom": 1, "magnetic_order": "none"}, "notes_on_the_results": {"notes": ["VASP then ran HSE06 on five of the defect's structures and on the perfect cell, with the atoms held. Those are the states that were stable in r²SCAN or might become so, and the hybrid hasn't tested any other charge. The valence-band top is the perfect cell's highest level, moved by r²SCAN's step from its k-point to the true top, and the gap of 1.5 eV is HSE06's by our DFT code. These values leave out spin–orbit coupling, which narrows the ground state's gap by 0.58 eV.", "A carrier is widely spread in the hybrid. In so small a cell its exchange with itself and the size correction then make its level too deep, so that isn't settled.", "As the Fermi level rises through the gap, the defect's charge seems to go from +1 to 0, then −2. (+1/0) isn't settled, and came out 0.24 eV above the valence-band top and 1.26 eV below the conduction-band bottom. (0/−2) lies 1.50 eV above the valence-band top and 0.00 eV below the conduction-band bottom. It takes more than one electron at once (negative U), and there the charge −1 lies 0.17 eV higher.", "Counting from the valence-band top, the study from r²SCAN's energies, in the same gap, has (+1/0) at 0.26 eV. That study's energy at a charge of +1 isn't plain r²SCAN's, whose self-interaction tends to spread a carrier. The trapped hole's energy is taken from its orbital, as calculated in the same structure without that carrier.", "At a charge of 0, it has 4 S at 2.80 to 2.98 Å and 2 Bi at 3.33 Å, where Cu had 4 S at 2.30 to 2.64 Å and 2 Bi at 3.31 Å, and lies 0.4 Å off the site. At a charge of +1, with one unpaired electron and 62% of the atoms' spin on two Cu and one S, it has 4 S at 2.81 to 3.01 Å and 2 Bi at 3.32 to 3.38 Å, where Cu had 4 S at 2.30 to 2.64 Å and 2 Bi at 3.31 Å, and lies 0.5 Å off the site, and one S atom has moved 0.8 Å away from the defect's site. At a charge of −2, it has 4 S at 2.81 to 3.13 Å and 2 Bi at 3.30 to 3.40 Å, where Cu had 4 S at 2.30 to 2.64 Å and 2 Bi at 3.31 Å, and lies 0.7 Å off the site, and 2 S atoms have moved 0.8 to 1.1 Å off their sites.", "At a charge of +1 a carrier has a wide orbital, which in so small a cell gains up to 0.07 eV too much by exchange with itself, so it may be bound that much less.", "That near the conduction-band bottom, and at so high a charge, (0/−2) may not lie in the gap at all, given the error of the correction for the cell's size."]}, "run_times": {"this_property": ["Our DFT code, r²SCAN single point (16 atoms, 24 k-points): 19 s on 4 vCPUs (AMD EPYC).", "Our DFT code, HSE06 single point (16 atoms, 40 k-points): 87 s on 32 vCPUs (AMD EPYC).", "Our DFT code, r²SCAN single point with band energies (16 atoms, 54 k-points, bands at 4 k-points): 24 s on 4 vCPUs (AMD EPYC).", "Our DFT code, r²SCAN DFPT Γ-point phonons, permittivity and Born charges with their ground state (16 atoms, 80 k-points, 363-point k-mesh for the density and further k-points of its own for the field's response): 12 s on one H100 GPU.", "Our DFT code, r²SCAN DFPT Γ-point phonons with their ground state (16 atoms, 240 k-points): 2.5 min on 16 vCPUs (AMD EPYC).", "pydefect, finite-size charge corrections, 27 runs: 2 to 8 s each on 4 vCPUs, summing to 87 s.", "Its runs, timed or not, include those on the perfect crystal, and the semilocal search for the defect's structures."]}}